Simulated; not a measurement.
{"formula": "YNi2Al2", "space_group": "I4/mmm", "property": "relaxed structure and formation energy", "method": {"name": "r²SCAN", "program": "dft", "known_error": "On alloys and other crystals with few anions or none in our tests, it missed measured formation enthalpies by 0.05 eV per atom and volumes by 1.5% on average. Its competing phases and elements may have used any of our builds. Put on one zero, their energies agreed within 0.13 meV per atom in nine of ten, but about one magnetic run in fifty ended in another state."}, "notes": ["A learned potential took the relaxation's first steps, and DFT finished it. No distortion of lower symmetry was looked for, except any that an order of spins or orbitals brings, so the crystal may be unstable against one.", "The hull is built from a list of measured and predicted phases of these elements, in the same method. Most of those were relaxed by a learned potential and then loosely by DFT, which in a few left the potential's cell as it was.", "In our tests the cohesive energies of 22 transition metals missed by 0.4 eV per atom on average, and a compound carries its elements' errors in proportion.", "The states at the Fermi level are averaged over about 0.1 eV.", "The formation energy is relative to hcp Y (ferromagnetic in r²SCAN, unlike the real metal; the moments lower that metal by about 40 meV per Y atom), ferromagnetic fcc Ni and fcc Al.", "Our list of phases has no other structure of this formula, so none was compared."], "values": {"formation_energy_eV_per_atom": -0.593, "energy_above_hull_meV_per_atom": 46, "cohesive_energy_eV_per_atom": 4.72, "band_gap_eV": 0.0, "states_at_fermi_level_per_eV_per_atom": 0.65, "unenhanced_sommerfeld_coefficient_mJ_per_K2_per_mol_of_atoms": 1.52, "density_g_per_cm3": 5.36, "volume_Å3_per_atom": 16.14, "magnetic_order": "none", "dimensions_of_bonding": 3, "is_polar": false, "nearest_neighbours_Å": {"Ni–Ni": 2.33, "Ni–Al": 2.42, "Y–Ni": 3.05}, "neighbours": {"Y": "8 Ni at 3.05 Å and 8 Al at 3.23 Å", "Ni": "1 Ni at 2.33 Å, 4 Al at 2.42 Å and 4 Y at 3.05 Å", "Al": "4 Ni at 2.42 Å, 4 Al at 2.81 Å and 4 Y at 3.23 Å [distorted cuboctahedron]"}, "shortest_distances_of_other_pairs_Å": {"Y–Y": 3.98}, "lowest_mixture_of_other_formulas": [{"formula": "YNi3Al2", "space_group": "P6/mmm", "share_of_atoms": 0.6, "formation_energy_eV_per_atom": -0.611, "structure_is_by_analogy": true}, {"formula": "YNiAl2", "space_group": "Cmcm", "share_of_atoms": 0.4, "formation_energy_eV_per_atom": -0.681, "structure_is_from": "the Materials Project"}], "energy_above_that_mixture_meV_per_atom": 46}, "structure": {"cell": {"a": 3.978, "c": 10.195}, "sites": [["Y", "2a", 0, 0, 0], ["Ni", "4e", 0, 0, 0.3856], ["Al", "4d", 0, 0.5, 0.25]], "relaxed_in": "r²SCAN", "before_relaxation": {"source": "a calculated one from the Open Quantum Materials Database", "space_group": "I4/mmm", "cell": {"a": 3.983, "c": 10.288}, "sites": [["Y", "2a", 0, 0, 0], ["Ni", "4e", 0, 0, 0.3856], ["Al", "4d", 0, 0.5, 0.25]]}}, "notes_on_the_results": {"notes": ["The relaxed crystal is itself among the listed phases, one from OQMD.", "No lower state came from starting with parallel or opposed spins."]}, "run_times": {"relaxation_and_ground_state": ["The learned potential PET-OMat, first guess at the structure, which DFT may not use (5 atoms): 10 s on 4 vCPUs (AMD EPYC).", "r²SCAN single point, 12 runs: from 4 s (5 atoms, 392 k-points, light settings) to 16 s (10 atoms, 200 k-points, spin-polarised, light settings) on 4 vCPUs (AMD EPYC), summing to 1.8 min.", "r²SCAN relaxation (5 atoms, 512 k-points, 5 steps): 11 s on 4 vCPUs (AMD EPYC).", "r²SCAN single point with band energies (5 atoms, 576 k-points, bands at 284 k-points): 11 s on 4 vCPUs (AMD EPYC).", "Together these used 9.4 vCPU-minutes."]}}